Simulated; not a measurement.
{"formula": "La6Pd2Ga", "space_group": "Immm", "property": "plasma frequency and Fermi velocity", "method": {"name": "r²SCAN", "program": "The DFT code and BoltzTraP2 26.3.1", "known_error": "In our tests on 28 metals, its plasma frequencies missed the measured ones by 13% in the median and were mostly too high, most of all in the magnets Fe and FeSn, at 1.7 and 2.6 times the measured."}, "notes": ["BoltzTraP2 interpolated the bands from 1148 irreducible k-points. The sums over the Fermi surface are at 300 K, without spin–orbit coupling. The plasma frequency is Drude's, unscreened. All electrons are taken to have one mean free path λ, which isn't calculated. Correlations that make electrons heavier are left out."], "caution": "The crystal's structure or ground state is in some doubt; see the notes after the results.", "values": {"plasma_frequency_eV": 2.05, "rms_fermi_velocity_1e5_m_per_s": 2.29, "resistivity_times_mean_free_path_1e-16_ohm_m2": 28.8, "lowest_plasma_frequency_eV": 1.98, "highest_plasma_frequency_eV": 2.1, "resistivity_times_mean_free_path_along_best_axis_1e-16_ohm_m2": 27.6, "resistivity_times_mean_free_path_along_worst_axis_1e-16_ohm_m2": 29.7}, "structure": {"cell": {"a": 9.682, "b": 10.563, "c": 10.694}, "sites": [["La", "8l", 0, 0.3156, 0.2442], ["La", "8m", 0.1926, 0, 0.1598], ["La", "8n", 0.2847, 0.3317, 0], ["Pd", "4g", 0, 0.1988, 0], ["Pd", "4i", 0, 0, 0.3628], ["Ga", "2b", 0, 0.5, 0.5], ["Ga", "2d", 0.5, 0, 0.5]], "relaxed_in": "r²SCAN", "starting_structure": "a calculated one from the Alexandria database"}, "ground_state": {"method": "r²SCAN", "program": "dft", "energy_above_hull_meV_per_atom": 44, "magnetic_order": "none"}, "notes_on_the_results": {"notes": ["The plasma frequency is 2.10 eV along c, 2.06 along a and 1.98 along b, with a root mean square of 2.05. On their own k-mesh, these sums have 0.93 states per eV and atom at the Fermi level.", "The resistivity times λ is 27.6 × 10⁻¹⁶ Ω m² along c, 29.3 along b and 29.7 along a, with a harmonic mean of 28.8.", "The remaining notes are on the crystal's structure and ground state.", "The crystal's relaxation moved far from the starting structure."]}, "run_times": {"this_property": ["r²SCAN single point with band energies, 10 runs (18 atoms, 96 k-points): from 37 s (bands at 30 k-points) to 3.1 min (bands at 574 k-points) on 16 vCPUs, summing to 16 min.", "BoltzTraP2, band interpolation and Boltzmann transport, 5 runs (18 atoms, 12 bands): from 4 s (30 irreducible k-points) to 10 s (1,148 irreducible k-points) on 4 vCPUs (AMD EPYC), summing to 26 s.", "Together these used 4.3 vCPU-hours."]}}